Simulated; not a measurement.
{"property": "XPS core-level shifts at a defect", "host": "zinc-blende GaAs", "formula": "GaAs", "space_group": "F-43m", "defect": "Cu on a site of Ga next to Ga on a site of As", "symbol": "Cu_Ga–Ga_As(-2)", "charge": -2, "series": ["Core-level shifts of Cu in zinc-blende GaAs", "Core-level shifts of the host's atoms around a guest on a site of Ga next to Ga on a site of As in zinc-blende GaAs"], "method": "Every value is calculated by DFT, and not measured, in the plane-wave PAW program VASP 6.6.1. The cell has 216 sites, on a lattice from r²SCAN in our DFT code, with one mean-value k-point, a cutoff of 410 eV, a finer grid for the density than usual and the PAW files As_GW, Cu and Ga_GW. The Ga that gets a hole has Ga_d_GW instead, whose d shell is in the valence, both with the hole and without, but not in the relaxation or the table of atoms. The start is the lowest state of this charge in an earlier search of many sites, shapes and spins, in r²SCAN and HSE06. Its relaxation is in the meta-GGA r²SCAN, as a closed shell. That state's bonds, charges and core levels are used to choose at most three atoms, within 5.5 Å of the defect. On that structure, r²SCAN, the screened hybrid HSE06 and the GGA PBEsol give each one's binding energy as the difference of two total energies (ΔSCF), without and with a whole core hole. Its electron leaves the cell, the valence electrons relax, and the atoms and the other core electrons are held. The hole has no spin, and there is no spin–orbit coupling. Such an energy holds a constant of the PAW file, so only its shift is given, from a reference in the same supercell. Our own code aligns each cell with the perfect one by its far atoms' core levels, and takes out the potential of a charged defect's images, as Kumagai and Oba's point charges (Phys. Rev. B 89, 195205) in the crystal's calculated static permittivity. Bader charges are from critic2, with the smooth valence density summed in the whole density's basins, so they can differ from all-electron ones. The warm-ups start from neutral atoms' density, which in a charged cell draws a harmless warning from VASP's mixer (BRMIX).", "definitions": "A positive shift is to a higher binding energy. It's that between two peaks of one sample, with one Fermi level, in the limit of few defects. A defect that moves the Fermi level also moves all the peaks together, which isn't counted. A charged defect's own potential is counted, with no screening by free carriers or by a nearby defect of the other sign. The initial-state part is from the Kohn–Sham core level in the ground state, and the screening part is the rest, which is negative where the electrons screen the hole better than at the reference. The final state is the one that an SCF with a closed shell reached, and there are no satellites, widths or intensities. Few atoms lie beside a dilute defect, so a shift doesn't show that its peak could be seen. A small v is a vacancy.", "lab_check": "This method missed its lab check, whose mark was a mean miss of 25%. On 36 shifts of a host's atom with one or two known bonds changed, r²SCAN's mean miss was 0.63 eV, or 56% of the measured shifts' mean size (59% in HSE06 and 52% in PBEsol). Of the 34 that were measured at 0.3 eV or more, it gave 33 the right sign and 1 almost no shift, but it gave the smaller shift of Si–H in silicon the wrong sign. All are lines of O, C, Si, Ge or As, so no metal's line was checked, and none was measured at a lone defect in a bulk crystal. They are of the same bond at a surface, at an interface or in a film, where its strain, screening and charge differ. Our shift was too large in 13 of the 14 where our defect was charged (mostly O–H), and too small in 15 of the 22 where it was neutral. On 6 shifts between two forms of a guest, mostly in heavily doped or implanted samples, r²SCAN's mean miss was 2.55 eV (89%), with every sign right. Most of that miss is from two shifts in SiO₂ between forms of opposite charge, which it made about 2.5 times too large.", "known_error": "In our tests in r²SCAN, a cell about twice as large moved 35 shifts at 16 charged defects by a mean 0.02 eV (1.5% of their mean size) and at most 0.08, and 12 shifts at 6 neutral ones by a mean 0.04 eV (6%) and at most 0.15, at a deep defect in silicon. A cutoff of 600 eV with harder PAW files for the light elements moved 20 shifts by a mean 0.01 eV (0.7%). Like atoms' core levels in the perfect cells differ by up to 0.04 eV, and mostly by under 0.01, so a shift of under 0.1 eV means little. Searching 61 defects again, with three times the random moves, found a lower state at 7 of their 183 stable charges (4%).", "notes": ["With one k-point, atoms that should be alike beside a deep defect in silicon can differ in their places and shifts, and the most shifted of them is the one given. This host's narrow gap probably gives it the same error.", "This PAW file for As freezes the shallow 3d shell that holds the hole, which can put its shifts off, above all beside O or F. "], "lines": [{"line": "Cu 2p", "atom": "Cu2", "which": "the defect's own Cu", "neighbours_in_r²SCAN": "3 As at 2.33 Å and 1 Ga at 2.66 Å", "Bader_charge_in_r²SCAN_e": 0.13, "against": "the line of Cu_Ga(-2) in the same crystal", "note": "With the hole the far atoms feel only part of the charge that they do of a hole in the perfect crystal (72% in PBEsol). So some charge may have fallen towards that hole, or another final state may lie close by, and this shift is less sure.", "shift_eV": {"r²SCAN": 0.61, "HSE06": 0.65, "PBEsol": 0.48}, "agreement_between_methods": "The three methods agree on the sign. They span 0.17 eV, or 29% of their mean size.", "parts_in_r²SCAN_eV": {"initial_state": 0.59, "screening": 0.02}, "alignment_and_images_included_in_r²SCAN_eV": 0.0, "reference_sites_in_r²SCAN": [{"neighbours": "4 As at 2.35 to 2.36 Å", "Bader_charge_e": 0.18}]}, {"line": "Ga 2p", "atom": "Ga1", "which": "part of the defect itself, on no site of Ga's own or sharing one", "neighbours_in_r²SCAN": "3 Ga at 2.40 Å and 1 Cu at 2.66 Å", "Bader_charge_in_r²SCAN_e": 0.11, "against": "the line of Ga in the perfect crystal", "note": "With the hole the far atoms feel only part of the charge that they do of a hole in the perfect crystal (68% in PBEsol). So some charge may have fallen towards that hole, or another final state may lie close by, and this shift is less sure.", "shift_eV": {"r²SCAN": -1.45, "HSE06": -1.36, "PBEsol": -1.32}, "agreement_between_methods": "The three methods agree on the sign. They span 0.13 eV, or 9% of their mean size.", "parts_in_r²SCAN_eV": {"initial_state": -1.16, "screening": -0.29}, "alignment_and_images_included_in_r²SCAN_eV": -0.35, "reference_sites_in_r²SCAN": [{"neighbours": "4 As at 2.45 Å", "Bader_charge_e": 0.67}]}, {"line": "As 3d", "atom": "As5", "which": "the As whose bonds the defect changes most, or one of several such, which is on or near a site of its own, 2.3 Å from the nearest part of the defect", "neighbours_in_r²SCAN": "1 Cu at 2.33 Å and 3 Ga at 2.43 to 2.45 Å", "Bader_charge_in_r²SCAN_e": -0.61, "against": "the line of As in the perfect crystal", "shift_eV": {"r²SCAN": -0.78, "HSE06": -0.81, "PBEsol": -0.72}, "agreement_between_methods": "The three methods agree on the sign. They span 0.09 eV, or 12% of their mean size.", "parts_in_r²SCAN_eV": {"initial_state": -0.75, "screening": -0.03}, "alignment_and_images_included_in_r²SCAN_eV": -0.34, "reference_sites_in_r²SCAN": [{"neighbours": "4 Ga at 2.45 Å", "Bader_charge_e": -0.67}]}], "structure_in_r²SCAN": {"shape": "One Ga lies on a 4-fold site of As, with 3 Ga at 2.40 Å and 1 Cu at 2.66 Å. One Cu lies on a 4-fold site of Ga, with 3 As at 2.33 Å and 1 Ga at 2.66 Å. Those two atoms are 2.66 Å apart.", "largest_force_eV_per_Å": 0.03, "triplet_above_the_closed_shell_at_this_structure_and_k_point_eV": 0.94, "references": {"Cu_Ga(-2)": "One Cu lies on a 4-fold site of Ga, with 4 As at 2.35 to 2.36 Å."}, "primitive_cell_Å": ["2.8340 -2.8341 0.0000", "-2.8340 0.0000 -2.8340", "2.8340 2.8341 0.0000"], "supercell_matrix": [[3, 6, 3], [3, 0, 3], [3, 0, -3]], "nearest_image_Å": 17}, "run_times": ["r²SCAN relaxation in VASP, with core levels and a triplet's single point, 2 runs (216 atoms): 2,595 to 2,757 s each on 16 vCPUs (AMD EPYC).", "r²SCAN relaxation of the perfect cell in VASP, with core levels (216 atoms): 655 s on 16 vCPUs (AMD EPYC).", "r²SCAN single point in VASP, and its Bader charges in critic2, 3 runs (216 atoms): 976 to 1,359 s each on 16 vCPUs (AMD EPYC).", "r²SCAN single points without a core hole and with each, in VASP, from a semilocal warm-up, 5 runs (216 atoms): 730 to 2,038 s each on 16 vCPUs (AMD EPYC, Intel Xeon).", "HSE06 single point without a core hole, in VASP, from a semilocal warm-up, 5 runs (216 atoms): 1,531 to 2,690 s each on 16 vCPUs (AMD EPYC, Intel Xeon).", "HSE06 single point with a core hole, in VASP, from a semilocal warm-up, 6 runs (216 atoms): 1,321 to 4,282 s each on 16 vCPUs (AMD EPYC, Intel Xeon).", "PBEsol single points without a core hole and with each, in VASP, from a semilocal warm-up, 5 runs (216 atoms): 563 to 1,096 s each on 16 vCPUs (AMD EPYC, Intel Xeon).", "PBEsol single point without a core hole, in VASP, from a semilocal warm-up (216 atoms): 140 s on 16 vCPUs (Intel Xeon)."]}